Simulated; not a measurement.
{"formula": "BaSrSi", "space_group": "Pnma", "property": "spin–orbit splittings at the band edges", "method": {"name": "r²SCAN with spin–orbit coupling", "program": "dft", "known_error": "In our tests on 11 semiconductors with no atom heavier than tellurium, r²SCAN's split-off energies were typically 5% under the measured ones (in Carrier and Wei, arXiv:cond-mat/0403409), while its gaps are usually too narrow, and its spin splittings have had only one test against measurement (Sakano et al., arXiv:1205.3005)."}, "notes": ["The bands, and so the gap, were made self-consistent with spin–orbit coupling, with no atom moved.", "The crystal has an inversion, which with time reversal keeps every level twofold, so no band's spins are split."], "values": {"r²SCAN_gap_without_the_coupling_eV": 0.71, "r²SCAN_gap_with_the_coupling_eV": 0.71, "valence_top_at": "Γ", "conduction_bottom_at": "Γ", "valence_spin_splitting_meV": 0, "valence_spin_splitting_coefficient_α_eV_Å": 0, "conduction_spin_splitting_meV": 0, "conduction_spin_splitting_coefficient_α_eV_Å": 0}, "structure": {"cell": {"a": 8.121, "b": 5.326, "c": 10.083}, "sites": [["Ba", "4c", 0.1496, 0.25, 0.0822], ["Sr", "4c", 0.0128, 0.25, 0.6653], ["Si", "4c", 0.2355, 0.25, 0.4001]], "relaxed_in": "r²SCAN", "starting_structure": "a calculated one from the Alexandria database"}, "ground_state": {"method": "r²SCAN", "program": "dft", "energy_above_hull_meV_per_atom": 62, "magnetic_order": "none"}, "notes_on_the_results": {"notes": ["Without the coupling, neither edge is a threefold level that lies clear of the other bands, so no split-off energy is given.", "The remaining notes are on the crystal's structure and ground state.", "The crystal lies 62 meV per atom above another structure of this formula, one built by analogy with a form of BaCaSi, in space group Pnma too but with its atoms arranged differently.", "At its size, the gap in r²SCAN is typically 20 to 40% too narrow, by our tests, and can be under half the real one."]}, "run_times": {"this_property": ["r²SCAN+SOC single point with band energies (12 atoms, 54 k-points, with a search for the band edges over many further k-points): 20 s on 16 vCPUs (AMD EPYC)."]}}